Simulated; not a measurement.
{"formula": "HgZnS2", "space_group": "Pmn2_1", "property": "point defect", "of": {"defect": "Zn on Hg's site"}, "method": {"name": "DD-RSH-CAM supercell at one k-point, with the atoms held where r²SCAN left them after a search in PBEsol, and corrected for its size", "program": "VASP 6.6.1, with our DFT code for the band gap and the permittivities, and pydefect 0.10.1 for the correction"}, "notes": ["Charges from +2 to −2 were calculated, in a supercell of 48 atoms whose images lie 9.6 Å apart. There, at one mean-value k-point, away from Γ, VASP relaxed 17 defect structures with PBEsol, and then, with r²SCAN, the best at each charge that the defect held. A relaxation stops, often at its first step in the second functional, once it is predicted to gain under 4 meV more in the first or 8 meV in the second, and that gain is counted. One that runs out of steps may have up to 50 meV left. The size correction (after Kumagai and Oba) uses a static permittivity of 12.1 to 14.9 by axis.", "An electron that might trap itself beside it wasn't sought. Only the nearest neighbours are listed, so longer bonds may be left out."], "caution": "The crystal's structure or ground state is in some doubt; see the notes after the results.", "values": {"host_band_gap_eV": 1.89, "stable_charges": [0], "transition_levels": []}, "structure": {"cell": {"a": 3.957, "b": 7.012, "c": 6.495}, "sites": [["Hg", "2a", 0, 0.1002, 0], ["Zn", "2a", 0, 0.4212, 0.4962], ["S", "2a", 0, 0.1066, 0.6062], ["S", "2a", 0, 0.4409, 0.1331]], "relaxed_in": "r²SCAN", "starting_structure": "a calculated one from the Alexandria database"}, "ground_state": {"method": "r²SCAN", "program": "our DFT code", "energy_above_hull_meV_per_atom": 39, "magnetic_order": "none"}, "notes_on_the_results": {"notes": ["VASP then ran DD-RSH-CAM on one of the defect's structures and on the perfect cell, with the atoms held. Those are the states that were stable in r²SCAN or might become so, and the hybrid hasn't tested any other charge. The valence-band top is the perfect cell's highest level, moved by r²SCAN's step from its k-point to the true top, and the gap of 1.9 eV is DD-RSH-CAM's by our DFT code. These values leave out spin–orbit coupling, which hardly changes the ground state's gap. DD-RSH-CAM's share of exact exchange falls from 100% at short range to 14% at long range, which is the inverse of the crystal's electronic permittivity, and is half way between at 0.4 Å.", "The defect is neutral at every Fermi level, with no level found in the gap. No positive state was found to be stable in the gap. No negative state was found to be stable in the gap.", "Counting from the valence-band top, the study from r²SCAN's energies, in HSE06's gap of 1.5 eV, has no level in the gap.", "At a charge of 0, it has 4 S at 2.35 to 2.40 Å, where Hg had 4 S at 2.55 Å.", "The remaining notes are on the crystal's structure and ground state.", "Another structure of this formula, one built by analogy in space group P-4m2, lies 5 meV per atom below the crystal.", "Without spin–orbit coupling, a narrow gap in r²SCAN of a compound of Sb, Te, Hg or Tl can be too wide as well as too narrow."], "on_the_method": {"known_error": "This sort of defect wasn't checked systematically, but donors' levels deeper than 0.1 eV were 0.4 eV from measured ones on average, and anion vacancies' 0.2 eV."}}, "run_times": {"this_property": ["Our DFT code, r²SCAN DFPT permittivity and Born charges with their ground state (8 atoms, 128 k-points, further k-points of its own for the field's response): 17 s on 16 vCPUs (AMD EPYC).", "Our DFT code, RPA@r²SCAN dielectric matrix at one q-point with its ground state (8 atoms, 2 k-points, 752 empty bands, 150 eV screening cutoff): 9 s on 16 vCPUs (Intel Xeon).", "Our DFT code, DD-RSH-CAM single point (8 atoms, 108 k-points): 61 s on 16 vCPUs (Intel Xeon).", "Our DFT code, r²SCAN single point (8 atoms, 54 k-points): 9 s on 4 vCPUs (Intel Xeon).", "Our DFT code, HSE06 single point (8 atoms, 108 k-points): 96 s on 16 vCPUs (Intel Xeon).", "Our DFT code, r²SCAN single point with band energies (8 atoms, 108 k-points, bands at 4 k-points): 12 s on 4 vCPUs (Intel Xeon).", "Our DFT code, r²SCAN DFPT Γ-point phonons, permittivity and Born charges with their ground state (8 atoms, 128 k-points, further k-points of its own for the field's response): 47 s on 16 vCPUs (Intel Xeon).", "pydefect, finite-size charge corrections, 14 runs: 2 to 3 s each on 4 vCPUs (Intel Xeon), summing to 31 s.", "Its runs, timed or not, include those on the perfect crystal, and the semilocal search for the defect's structures."]}}